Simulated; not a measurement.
{"formula": "Ca3Ni2Zn9", "space_group": "Immm", "property": "optical response and colour of a metal", "method": {"name": "r²SCAN", "program": "dft", "known_error": "In our tests on 21 metals, its reflectance near 633 nm missed the measured one by 4 percentage points in the median, but by 19 to 28 in copper, TiN and AuAl₂, and in an earlier test by 38 in VN."}, "notes": ["The spectrum is that of independent particles, without local fields or spin–orbit coupling. The free electrons' damping isn't calculated, but taken as 0.1 eV. The transitions between bands are smeared by 0.1 eV, and their lifetimes, which would smooth peaks and dips, are left out.", "A reflectance is a flat surface's at normal incidence, and the colour is that of its mirror reflection in daylight. They and ε are means over polarisations. The film is free-standing and has that mean ε, and the sunlight is AM1.5G. The sphere is far smaller than the wavelength, and a value for a range is a mean over photon energy.", "The lowest plasmon is taken as the first energy at which ε₁ rises through zero with an ε₂ under 2, or under 5 if that zero is sharp. The strongest peak of energy loss can lie far higher. Over 8 eV ε₁ often grazes zero, so the plasmon can be many eV wide, and another zero could have counted. Its energy hasn't been tested against measurement."], "values": {"unscreened_plasma_energy_of_free_electrons_eV": 4.41, "least_unscreened_plasma_energy_over_polarisations_eV": 3.7, "polarisation_of_plasmon_and_onset": "along a", "lowest_plasmon_eV": 12.11, "interband_onset_eV": null, "reflectance_percent": {"450 nm": 61, "550 nm": 64, "633 nm": 65, "650 nm": 65}, "permittivity_at_633_nm": {"ε1": -9.8, "ε2": 16}, "interband_ε2": {"0.5 eV": 121, "0.75 eV": 59, "1 eV": 40, "1.25 eV": 25, "1.5 eV": 19, "2 eV": 16, "3 eV": 9.4, "5 eV": 4.3}, "plasmonic_quality_−ε1/ε2_at_633_nm": 0.6, "colour_CIELAB": {"L*": 84, "a*": -1, "b*": 3, "C*": 3}, "sunlight_absorbed_by_an_opaque_piece_percent": 30, "daylight_through_a_10_nm_film_percent": 27, "width_of_hyperbolic_range_eV": 0.0, "absorption_of_a_small_sphere_in_water_um2_per_um3": {"400 to 700 nm": 19, "700 to 1350 nm": 4.3}, "mean_interband_ε2_from_800_to_2500_nm": 46}, "structure": {"cell": {"a": 4.241, "b": 9.131, "c": 12.499}, "sites": [["Ca", "2a", 0, 0, 0], ["Ca", "4i", 0, 0, 0.3065], ["Ni", "4h", 0, 0.1927, 0.5], ["Zn", "2d", 0.5, 0, 0.5], ["Zn", "8l", 0, 0.2812, 0.1161], ["Zn", "8l", 0, 0.3514, 0.3371]], "relaxed_in": "r²SCAN", "starting_structure": "a calculated one from the Alexandria database"}, "ground_state": {"method": "r²SCAN", "program": "dft", "energy_above_hull_meV_per_atom": 50, "magnetic_order": "none"}, "notes_on_the_results": {"notes": ["The free electrons' plasma energy is 4.41 eV (5.2 along a, 3.7 along b and 4.2 along c). The plasmon is given for light polarised along a, where the crystal conducts best. With the transitions between bands, the lowest plasmon lies at 12.11 eV, where that polarisation's ε₁ rises through zero and ε₂, with the free electrons' part, is 0.72.", "For light polarised along a, the ε₂ of the transitions between bands is already over 1 at 0.3 eV, the lowest energy that is looked at, so no onset is given. A clear window, in which it stays under 1 just above the plasmon, is looked for only where the plasmon lies under 5 eV.", "At 633 nm, depending on the polarisation, it reflects 64% along a, 61% along b and 69% along c, a contrast of 8 points.", "The absorption of a small sphere of it in water has no strong, clear peak between 0.5 and 5 eV, but rises to 102 μm² per μm³ by 5 eV. The sphere's plasmon needs ε₁ near −3.5 and a small ε₂."]}, "run_times": {"this_property": ["r²SCAN single point with independent-particle optics (14 atoms, 288 k-points, 144-point k-mesh for the optics, 186 bands, k·p interpolation between the k-points): 2.6 min on 4 vCPUs (AMD EPYC)."]}}